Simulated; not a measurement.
{"formula": "Ag2Ga7", "space_group": "P-31m", "property": "Bader charges", "method": {"name": "r²SCAN, with Bader's analysis of the density", "program": "our DFT code", "known_error": "In our tests on over 100 crystals, our DFT code's and VASP's mean charges of an element differed by 0.01 e in the median, and by about 0.3 e at most, in perchlorates, where our DFT code's match a calculation with all the electrons."}, "notes": ["A Bader charge is not an oxidation state: in a salt it's usually smaller, and in an alloy it also counts how the atoms share the space.", "Our own script averages the atoms' charges, and gives any maximum of the density on a bond between two like atoms of a non-metal or metalloid to those atoms.", "Electrons between the atoms, as in an electride, count as an atom's unless the density has a maximum there."], "structure": {"cell": {"a": 5.273, "c": 6.514}, "sites": [["Ag", "2c", "1/3", "2/3", 0], ["Ga", "1a", 0, 0, 0], ["Ga", "6k", 0.335, 0, 0.3352]], "relaxed_in": "r²SCAN", "starting_structure": "a calculated one from the Alexandria database"}, "values": {"mean_charges_e": {"Ag": -0.18, "Ga": 0.05}, "mean_basin_volumes_Å3": {"Ag": 18.6, "Ga": 17.1}}, "ground_state": {"method": "r²SCAN", "program": "our DFT code", "energy_above_hull_meV_per_atom": 106, "magnetic_order": "none"}, "run_times": {"this_property": ["Our DFT code, r²SCAN single point with Bader charges (9 atoms, 648 k-points): 27 s on 4 vCPUs (AMD EPYC)."]}}